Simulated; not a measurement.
{"formula": "Sc2CoSi2", "space_group": "C2/m", "property": "core-level shift in X-ray photoemission", "of": {"line": "Si 2p", "reference": "silicon, in space group 227"}, "method": {"name": "r²SCAN without spin–orbit coupling, with a core electron lifted to the Fermi level on one atom in a supercell of 100 atoms, and the valence electrons relaxed (ΔSCF). Our own script subtracts the reference crystal's result", "program": "VASP 6.6.1, with our DFT code and pydefect 0.10.1 for a charged supercell's images", "known_error": "Our only tests on magnets were ten lines of Fe, Co, Ni, NiO, Co₃Sn₂S₂, CuBi₂O₄ and VN (to which r²SCAN gives moments), of which divalent Cu's lay 1.5 eV below the measured one, and the others from 0.7 below to 0.4 above, while in ionic oxides without moments most lines were about 1 eV too high."}, "notes": ["The reference is counted from its valence band's top, so the shift is higher than it would be from its Fermi level, by up to its gap. The reference's hole is corrected for its periodic images, and that is subtracted with it.", "The sites of Si are numbered as the structure lists them, and a value without a site is the mean over its atoms.", "A positive shift is a higher binding energy than the reference's. The initial-state part is from the level's depth in the ground state, and the screening part is positive where the hole is screened less well than in the reference. Satellites, vibrations and surfaces are left out.", "The level's depth is from the crystal's own cell, and the screening part from two runs of the supercell with the same settings, with the hole and without. There the hole's atom is a species of its own, and the others may have softer PAW files.", "The reference was calculated at its measured structure.", "The remaining notes are on the crystal's structure and ground state.", "r²SCAN puts the magnetic metals Cr, Fe and Co too low in energy beside many of their compounds, so one that has been made can seem unstable, most of all where that element is among its competing phases.", "r²SCAN can give a metal moments that are too large, or that the real one lacks, and can choose the wrong order."], "caution": "The crystal's structure or ground state is in some doubt; see the notes after the results.", "values": {"binding_energy_from_the_fermi_level_eV": 98.19, "binding_energy_shift_eV": -0.6, "initial_state_part_eV": -0.29, "screening_part_eV": -0.31, "binding_energy_from_the_fermi_level_by_site_eV": {"Si1": 98.24, "Si2": 98.15}, "binding_energy_shift_by_site_eV": {"Si1": -0.55, "Si2": -0.64}, "initial_state_part_by_site_eV": {"Si1": -0.25, "Si2": -0.33}, "screening_part_by_site_eV": {"Si1": -0.3, "Si2": -0.32}, "counted_from": "the Fermi level", "reference_counted_from": "the valence band's top"}, "structure": {"cell": {"a": 9.822, "b": 3.961, "c": 9.418, "beta": 118.83}, "sites": [["Sc", "4i", 0.0009, 0, 0.3284], ["Sc", "4i", 0.1852, 0, 0.103], ["Co", "4i", 0.2728, 0, 0.6256], ["Si", "4i", 0.3543, 0, 0.432], ["Si", "4i", 0.4915, 0, 0.1256]], "relaxed_in": "r²SCAN", "starting_structure": "a calculated one from the Materials Project"}, "ground_state": {"method": "r²SCAN", "program": "our DFT code", "energy_above_hull_meV_per_atom": 2, "magnetic_order": "ferrimagnetic", "kind_of_order_is_decided_in_this_method": false}, "notes_on_the_results": {"notes": ["The spins were started in the crystal's ferrimagnetic order. The reference, silicon, is calculated with no moments allowed, so any shift includes what the moments themselves do.", "The remaining notes are on the crystal's structure and ground state.", "The magnetic order is undecided, since the lowest states are too close to rank with confidence.", "In its magnetic order, a distortion shifts atoms by up to 0.01 Å, which is averaged out in the structure that is given."]}, "run_times": {"this_property": ["Our DFT code, r²SCAN DFPT permittivity and Born charges with their ground state (2 atoms, 9×9×9 k-mesh, further k-points of its own for the field's response): 3 s on 4 vCPUs (AMD EPYC).", "pydefect, image-charge correction: 2 s on 4 vCPUs (AMD EPYC).", "Its runs, timed or not, include those on its reference."]}}